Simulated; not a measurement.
{"formula": "InAs", "space_group": "P4_2/mnm", "property": "effective masses", "method": {"name": "r²SCAN+rVV10 without spin–orbit coupling or phonons, as the bare bands' conductivity masses, averaged over each edge's carriers at 300 K", "program": "The DFT code and BoltzTraP2 26.3.1"}, "notes": ["A carrier's mass is the harmonic mean over directions.", "The distance to the next band is the least at one k-point, among the states within 0.1 eV of the edge.", "A density-of-states mass gives the effective density of states at 300 K, and can lie under the conductivity mass where a band isn't parabolic.", "Spin–orbit coupling on its heavy atoms can change the masses markedly."], "caution": "Some of these results are doubtful; see the notes after them.", "structure": {"cell": {"a": 7.416, "c": 4.312}, "sites": [["In", "4f", 0.1775, 0.1775, 0], ["As", "4g", 0.1816, 0.8184, 0]], "relaxed_in": "r²SCAN+rVV10", "starting_structure": "a calculated one from the Alexandria database"}, "values": {"electron_mass_mₑ": 0.029, "electron_masses_by_direction_mₑ": {"in the ab plane": 0.028, "along c": 0.029}, "electron_density_of_states_mass_mₑ": 0.024, "effective_density_of_conduction_states_at_300_K_per_cm3": 9.4e+16, "conduction_bottom_at": "Γ", "distance_to_the_next_conduction_band_eV": 1.24, "hole_mass_mₑ": 0.6, "hole_masses_by_direction_mₑ": {"in the ab plane": 0.51, "along c": 0.88}, "hole_density_of_states_mass_mₑ": 1.3, "effective_density_of_valence_states_at_300_K_per_cm3": 3.7e+19, "valence_top_at": "Γ", "distance_to_the_next_valence_band_eV": 0.0}, "measured": ["Measured on InAs (phase not stated): electron mass 0.022 m_e (conduction band minimum at k=0).", "Measured on InAs (phase not stated): electron mass 0.023 m_e (single crystal, 77 K, n-type, band-edge mass extrapolated to zero field, infrared cyclotron resonance).", "Measured on InAs (zincblende, F-43m): electron mass 0.022 m_e (298 K).", "Measured on InAs (phase not stated): electron mass 0.023 m_e (78 K, extrapolated to zero magnetic field from 10-60 kG, cyclotron resonance).", "Measured on InAs (F-43m): electron mass 0.023 m_e (bulk).", "Measured on InAs (phase not stated): electron mass 0.023 m_e (4 K).", "Measured on InAs (F-43m): electron mass 0.026 m_e.", "Measured on InAs (F-43m): hole mass 0.41 m_e (298 K).", "Measured on InAs (F-43m): hole mass 0.4 m_e.", "Measured on InAs (F-43m): hole mass 0.41 m_e (mean value).", "Measured on InAs (F-43m): hole mass 0.4 m_e (single value).", "Measured on InAs (phase not stated): hole mass 0.4 m_e (4 K).", "Measured on InAs (zincblende, F-43m): hole mass 0.41 m_e (300 K)."], "ground_state": {"method": "r²SCAN+rVV10", "program": "dft", "energy_above_hull_meV_per_atom": 78, "magnetic_order": "none"}, "notes_on_the_results": {"notes": ["The gap of these bands, 0.26 eV, is well under HSE06's with spin–orbit coupling, 0.43, so a light band's mass is probably too light.", "The remaining notes are on the crystal's structure and ground state.", "The crystal lies 78 meV per atom above another structure of this formula, a measured one (COD 1537448) in space group F-43m.", "In r²SCAN+rVV10, a gap as narrow as this crystal's is often half the real one, or less."], "on_the_method": {"known_error": "These bands' gap is far from HSE06's, which our tests don't cover, and a light band's mass can then be off by a factor of two or more."}}, "run_times": {"this_property": ["r²SCAN+rVV10 single point with band energies, 2 runs (8 atoms, 90 k-points): 9 s (bands at 1 k-point) and 13 s (bands at 36 k-points) on 4 vCPUs (AMD EPYC).", "r²SCAN+rVV10 single point with band energies, 5 runs (8 atoms, 90 k-points): from 7 s (bands at 119 k-points) to 14 s (bands at 320 k-points) on 16 vCPUs (AMD EPYC), summing to 46 s.", "BoltzTraP2, band interpolation and Boltzmann transport (8 atoms, 5 bands, 379 irreducible k-points): 11 s on 4 vCPUs (AMD EPYC).", "Together these used 14 vCPU-minutes."]}}